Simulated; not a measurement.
{"formula": "Y4Ru3Rh", "space_group": "Pmmm", "property": "Mössbauer parameters", "of": {"nucleus": "99Ru"}, "method": {"name": "r²SCAN", "program": "dft", "known_error": "In our tests its isomer shifts missed 11 measured ones by 0.06 mm/s on average, of a range of 1.9."}, "notes": ["The parameters are for atoms at rest. Velocities are for the γ ray of 89.4 keV. The coupling is eQVzz, for the excited level's tabulated quadrupole moment Q of +231 mb (Stone, IAEA, INDC(NDS)-0833, 2021). A site's number counts its element's sites in the structure's order.", "The isomer shift is against Ru metal, from the density at the nucleus by a straight line that is fitted to the measured shifts of 11 sites. Four of those are complex ions, which we calculated in salts of our own choice. We haven't compared this nucleus's calculated couplings with measured ones."], "caution": "Some of these results are doubtful; see the notes after them.", "values": {"sites": {"Ru1": {"isomer_shift_mm_per_s": -0.19, "quadrupole_coupling_mm_per_s": 0.04, "Vzz_1e21_V_per_m2": 0.53, "asymmetry": 0.08, "Vzz_axis": "along c"}, "Ru2": {"isomer_shift_mm_per_s": -0.21, "quadrupole_coupling_mm_per_s": -0.07}}, "mean_isomer_shift_mm_per_s": -0.21}, "structure": {"cell": {"a": 3.403, "b": 4.802, "c": 9.592}, "sites": [["Y", "1a", 0, 0, 0], ["Y", "1c", 0, 0, 0.5], ["Y", "2r", 0, 0.5, 0.2474], ["Ru", "1f", 0.5, 0.5, 0], ["Ru", "2s", 0.5, 0, 0.2515], ["Rh", "1h", 0.5, 0.5, 0.5]], "relaxed_in": "r²SCAN", "starting_structure": "a calculated one from the Alexandria database"}, "ground_state": {"method": "r²SCAN", "program": "dft", "energy_above_hull_meV_per_atom": 19, "magnetic_order": "none"}, "notes_on_the_results": {"notes": ["At Ru2, a coarser mesh of k-points changes the quadrupole coupling by 0.02 mm/s.", "So its gradient, in 10²¹ V/m², isn't given as a value: Vzz = −0.89 along a and η = 0.26.", "By Löwdin's projections, Ru1's d orbitals hold 7.56 electrons, and dxy + dx²−y² − (dxz + dyz)/2 − dz² is +0.01, with z along the axis of Vzz; Ru2's d orbitals hold 7.58 electrons, and dxy + dx²−y² − (dxz + dyz)/2 − dz² is 0.00, with z along the axis of Vzz. These counts move charge from anions to cations, so they compare only between sites with like neighbours, and to about 0.03 electron. A positive imbalance makes Vzz more positive, but uneven p orbitals, which aren't counted, often outweigh it."]}, "run_times": {"this_property": ["r²SCAN single point with electric field gradients, 2 runs (8 atoms): 7 s (1,200 k-points) and 20 s (2,448 k-points) on 16 vCPUs (AMD EPYC).", "r²SCAN single point (8 atoms, 576 k-points): 30 s on 4 vCPUs (AMD EPYC).", "Together these used 9.2 vCPU-minutes."]}}